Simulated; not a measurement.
{"formula": "InGa3Se4", "space_group": "P6_3mc", "property": "relaxed structure and formation energy", "method": {"name": "r²SCAN+rVV10", "program": "dft", "known_error": "On layered crystals in our tests, it missed measured formation enthalpies by 0.08 eV per atom and volumes by 1.9% on average. Its competing phases and elements may have used any of our builds. Put on one zero, their energies agreed within 0.13 meV per atom in nine of ten, but about one magnetic run in fifty ended in another state."}, "notes": ["The hull is built from a list of measured and predicted phases of these elements, in the same method. Most of those were relaxed by a learned potential and then loosely by DFT, which in a few left the potential's cell as it was.", "A label such as Ga1 counts that element's sites, in the structure's order.", "The formation energy is relative to fcc In, α-Ga and trigonal Se.", "Our list of phases has no other structure of this formula, so none was compared.", "The gap in r²SCAN+rVV10 is typically 20 to 30% too narrow, by our tests."], "structure": {"cell": {"a": 3.814, "c": 32.636}, "sites": [["In", "2a", 0, 0, 0], ["Ga", "2a", 0, 0, 0.08], ["Ga", "2b", "1/3", "2/3", 0.249], ["Ga", "2b", "1/3", "2/3", 0.3236], ["Se", "2a", 0, 0, 0.2143], ["Se", "2a", 0, 0, 0.3581], ["Se", "2b", "1/3", "2/3", 0.4577], ["Se", "2b", "1/3", "2/3", 0.6148]], "relaxed_in": "r²SCAN+rVV10", "before_relaxation": {"source": "a calculated one, made by putting other elements into a structure from the Materials Project or the Crystallography Open Database and relaxing it with the learned potential PET-OMat", "space_group": "P6_3mc", "cell": {"a": 3.888, "c": 35.646}, "sites": [["In", "2a", 0, 0, 0], ["Ga", "2a", 0, 0, 0.0743], ["Ga", "2b", "1/3", "2/3", 0.2542], ["Ga", "2b", "1/3", "2/3", 0.3237], ["Se", "2a", 0, 0, 0.2221], ["Se", "2a", 0, 0, 0.3557], ["Se", "2b", "1/3", "2/3", 0.4614], ["Se", "2b", "1/3", "2/3", 0.6067]]}}, "values": {"formation_energy_eV_per_atom": -0.652, "energy_above_hull_meV_per_atom": 19, "cohesive_energy_eV_per_atom": 3.47, "band_gap_eV": 1.15, "gap_is_direct": true, "least_direct_gap_eV": 1.15, "density_g_per_cm3": 5.17, "volume_Å3_per_atom": 25.7, "magnetic_order": "none", "dimensions_of_bonding": 2, "is_polar": true, "nearest_neighbours_Å": {"Ga–Ga": 2.43, "Ga–Se": 2.47, "In–Se": 2.6}, "neighbours": {"In": "3 Se at 2.60 Å and 1 Ga at 2.61 Å [InSe₃, with angles of 94°]", "Ga1": "3 Se at 2.48 Å and 1 In at 2.61 Å [GaSe₃, with angles of 101°]", "Ga2 and Ga3": "1 Ga at 2.43 Å and 3 Se at 2.47 to 2.48 Å [GaSe₃, with angles of 101°]", "Se1, Se2 and Se4": "3 Ga at 2.47 to 2.48 Å", "Se3": "3 In at 2.60 Å"}, "shortest_distances_of_other_pairs_Å": {"In–In": 3.81}, "lowest_mixture_of_other_formulas": [{"formula": "GaSe", "space_group": "R3m", "share_of_atoms": 0.75, "formation_energy_eV_per_atom": -0.676, "structure_is_from": "the Materials Project"}, {"formula": "InSe", "space_group": "R3m", "share_of_atoms": 0.25, "formation_energy_eV_per_atom": -0.654, "structure_is_from": "the Materials Project"}], "energy_above_that_mixture_meV_per_atom": 19}, "notes_on_the_results": {"notes": ["DFT reaches this structure both by itself and after a learned potential has taken the relaxation's first steps. No distortion of lower symmetry was looked for, except any that an order of spins or orbitals brings, so the crystal may be unstable against one.", "Through its 3 Se, In shares corners with 6 In (In–Se–In 94°). Through its 3 Se, each Ga shares corners with 6 Ga (Ga–Se–Ga 101°).", "The strongest bonds, judged by their lengths, form layers, and the shortest contact between those is Se–Se at 3.92 Å.", "No moments survive from a start with parallel spins.", "The band gap is direct, at Γ."]}, "run_times": {"relaxation_and_ground_state": ["The learned potential PET-MAD, first guess at the structure, which DFT may not use (16 atoms): 11 s on 4 vCPUs (Intel Xeon).", "r²SCAN+rVV10 single point, 2 runs (16 atoms, 36 k-points, spin-polarised): 32 to 47 s each on 4 vCPUs (Intel Xeon Platinum 8488C).", "r²SCAN+rVV10 relaxation, 3 runs (16 atoms): from 29 s (25 k-points, 2 steps) to 34 s (25 k-points, 8 steps) on 4 vCPUs (Intel Xeon), summing to 93 s.", "r²SCAN+rVV10 relaxation (16 atoms, 200 k-points, 4 steps): 5 s on one H100 GPU.", "r²SCAN+rVV10 single point with band energies, 2 runs (16 atoms, 36 k-points): 16 s (bands at 3 k-points) and 62 s (bands at 42 k-points) on 4 vCPUs (Intel Xeon).", "Together these used 17 vCPU-minutes and 5 s of an H100."]}}